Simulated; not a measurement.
{"formula": "HfZr3Fe8", "space_group": "R3m", "property": "magnetic moments under pressure", "method": {"name": "r²SCAN, from cells of slightly less and more volume with the shape and atoms relaxed, at 0 K", "program": "dft", "known_error": "In our tests of r²SCAN on three strongly magnetic metals, the net moment's fall with pressure was within 12% of the measured one in two of them, but three times too small in YFe₂, and in 29 crystals whose d ln m/d ln V was 1 or more, another meta-GGA found no magnetic order in half, and typically differed by a factor of two in the rest."}, "notes": ["The values leave out spin–orbit coupling.", "The remaining notes are on the crystal's structure and ground state.", "r²SCAN puts the magnetic metals Cr, Fe and Co too low in energy beside many of their compounds, so one that has been made can seem unstable, most of all where that element is among its competing phases.", "r²SCAN can give a metal moments that are too large, or that the real one lacks, and can choose the wrong order."], "values": {"log_moment_slope_with_log_volume": 1.12, "hydrostatic_bulk_modulus_GPa": 138}, "structure": {"cell": {"a": 5.008, "c": 24.537}, "sites": [["Hf", "3a", 0, 0, 0], ["Zr", "3a", 0, 0, 0.1247], ["Zr", "3a", 0, 0, 0.4999], ["Zr", "3a", 0, 0, 0.6252], ["Fe", "3a", 0, 0, 0.3126], ["Fe", "3a", 0, 0, 0.8124], ["Fe", "9b", 0.1664, 0.8336, 0.8962], ["Fe", "9b", 0.1667, 0.8333, 0.3954]], "relaxed_in": "r²SCAN", "starting_structure": "a guess, made by putting other elements into another crystal's structure, and relaxing or resizing it with learned potentials"}, "ground_state": {"method": "r²SCAN", "program": "dft", "energy_above_hull_meV_per_atom": 1, "magnetic_order": "ferrimagnetic"}, "notes_on_the_results": {"notes": ["With 2% less and more volume (steps of 0.02 in ln V), and the shape and atoms relaxed, in the same magnetic order, the pressure changes by +2.90 and −2.64 GPa, which is a bulk modulus of 138 GPa. Each 1% of volume changes a by 0.33% and c by 0.33%.", "The integral of the spin density's size, which is 2.15 μB per atom, changes by −2.25% when squeezed and by +2.22% when stretched, so d ln m/d ln V is 1.12. The net moment changes by −0.226 and +0.242 μB per formula unit."]}, "run_times": {"this_property": ["r²SCAN relaxation in a fixed cell, 5 runs (12 atoms, 500 k-points, spin-polarised): from 19 s (2 steps) to 55 s (3 steps) on 16 vCPUs, summing to 3.3 min."]}}